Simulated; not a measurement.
{"material": "amorphous SiO₂/largely crystalline HfO₂ with an oxide layer of 50% Y and 50% Zr", "family": "dipole layers between amorphous silica and largely crystalline hafnia", "design": {"dopant": "Y", "codopant": "Zr", "share": 50}, "added_cations_1e14_per_cm2": {"Y": 3.63, "Zr": 3.63}, "method": "Learned potentials made this structure. NEP89 quenched the two films, and PET-MAD relaxed them, and then, with every mass set to 25 u, melted the middle of the stack at 5000 K, held it at 3200 K for 4.5 ps, cooled it to 1400 K in 9 ps and then to 100 K, and relaxed it. r²SCAN at 500 eV (PAW, Γ point, dipole correction) then relaxed it for up to 12 steps, towards 0.12 eV/Å. Atoms tagged 0 stayed where the potentials put them, and those tagged 2 moved as one body. The undoped stacks' and crystalline oxides' values were calculated beforehand in the DFT code, with the same PAW files. A threshold shift is the vacuum step of a blank, which is the same stack with a layer of HfO₂, less this stack's.", "check_against_measurements": "This method missed its check: for six elements, differences between mean shifts were 0.32 V off, where 0.25 was allowed and predicting no change gives 0.44. That supports a large change's direction, and not its size. The other quantities are unchecked. Measured with Y alone, in other stacks: −0.14 V for 0.1 nm of its oxide, and −0.22 V for 0.7 nm (Zheng et al., IEEE Transactions on Electron Devices, 2022). No measured shift was compared for Zr.", "limits": "There is no silicon channel, gate metal or fixed charge, and the layer was put at the interface by hand. The potentials have no explicit long-range electrostatics. PET-MAD's energies favour large dipoles more than r²SCAN's do, so it probably exaggerates differences between layers. The slab's free faces can set its gap. The melt's height is fixed by an assumed volume for each oxide, which the added thickness mostly repeats.", "note": "This is one small glass. Its step scatters from glass to glass by 0.6 to 1.2 V, depending on the layer, so only the mean of many is a prediction. A state's shares are as the DFT code divides it among the atoms, and another division would give other shares.", "zero_of_the_shifts": "The blank only adds HfO₂ to HfO₂, which should shift nothing, yet its vacuum step lies 0.26 ± 0.05 V from that of the stack with no layer, for an unknown cause. So the zero of these shifts is unsure by about that much, and those from the blank were mostly more negative than the measured ones.", "threshold_shift_of_all_cells_V": {"mean": -0.286, "standard_error": 0.068, "cells": 128, "mean_from_the_stack_with_no_layer": -0.021}, "r2SCAN": {"vacuum_step_hafnia_less_silica_eV": -2.008, "slab_gap_eV": 4.384, "highest_filled_state_shares": {"O": 0.95, "Si": 0.0, "Hf": 0.04, "Y": 0.0, "Zr": 0.01}, "lowest_empty_state_shares": {"O": 0.42, "Si": 0.0, "Hf": 0.57, "Y": 0.0, "Zr": 0.01}, "threshold_shift_V": 0.547, "largest_force_left_eV_per_angstrom": 0.09, "dopants": {"Y": {"effective_coordination_number": 5.36, "oxygen_bond_angstrom": 2.253, "share_of_its_oxygens_on_Si": 0.42, "share_of_its_oxygens_on_Hf": 0.47}, "Zr": {"effective_coordination_number": 4.89, "oxygen_bond_angstrom": 2.049, "share_of_its_oxygens_on_Si": 0.62, "share_of_its_oxygens_on_Hf": 0.29}}, "Si_O_Si_bridges": 39, "oxygens_on_one_Si": 18, "O_O_bonds": 0}, "structure_from_the_learned_potentials": {"cell_angstrom": [10.5, 10.5, 29.0], "elements": "O Si O O O O O O O O O O O Si Si Si O O Si Si O O O O Si Si O Si Si O Si O Si O O O O Si O Si Si O O O Si O O O O O Si O O O O O O O Si O Si O Si O O Si Si Si Si O O O Hf O O Hf Hf O O O O O O O O O O O O Hf O O O Hf O Hf O O O O O O Hf O Hf O O Hf Hf Hf O O Hf O O O Hf Hf O O O O Hf O Hf Hf O Hf O Hf O Hf O O Hf Hf O O O Hf O O O Hf O O Y O O O Y O Zr O O Zr O Y O O Zr Zr O Y O O", "tags": "0110011100010000110011011111000110010011100000101001011000011110001100111112112222211121222111121121222111221121222211221121212211222112221112121111111111111111111111", "positions_angstrom": [[9.02, 7.674, 5.969], [7.009, 7.727, 13.394], [4.484, 5.608, 12.677], [6.569, 7.898, 8.579], [5.704, 0.952, 7.62], [1.643, 9.471, 9.512], [8.288, 7.293, 14.273], [4.28, 2.532, 11.929], [7.184, 9.766, 6.031], [5.627, 4.313, 5.403], [6.888, 3.154, 7.287], [1.373, 3.946, 11.46], [9.786, 10.264, 5.928], [10.114, 6.482, 6.307], [3.222, 9.884, 6.249], [6.782, 3.162, 5.659], [5.201, 1.199, 17.954], [10.411, 8.366, 12.58], [4.653, 4.762, 6.668], [9.652, 3.538, 5.943], [5.528, 5.967, 10.186], [9.983, 5.967, 12.106], [3.261, 10.345, 7.801], [5.749, 2.571, 9.688], [9.064, 4.894, 16.728], [2.053, 7.918, 9.622], [2.504, 1.61, 9.773], [10.072, 7.414, 11.277], [9.175, 4.836, 8.565], [6.327, 1.685, 5.169], [5.993, 0.391, 6.097], [7.139, 9.845, 10.234], [5.606, 1.261, 16.321], [0.166, 2.249, 5.802], [3.303, 5.57, 6.244], [0.173, 8.686, 15.286], [5.41, 5.811, 7.634], [2.508, 6.942, 6.661], [2.399, 0.011, 11.906], [5.774, 2.594, 11.321], [7.834, 8.709, 9.315], [2.224, 7.022, 8.254], [3.272, 8.268, 6.169], [9.987, 6.098, 7.899], [8.67, 9.215, 6.459], [1.891, 0.118, 5.628], [7.242, 9.262, 12.823], [4.352, 3.371, 7.505], [4.919, 9.699, 11.797], [10.084, 5.055, 5.497], [0.534, 0.724, 6.331], [9.434, 3.877, 18.004], [1.067, 7.062, 5.95], [0.821, 7.161, 10.325], [6.871, 6.624, 12.238], [8.748, 9.251, 8.081], [8.274, 3.358, 5.088], [9.363, 3.619, 7.527], [5.638, 2.512, 8.094], [4.473, 0.291, 15.635], [6.466, 10.159, 11.681], [3.256, 8.043, 10.732], [10.319, 4.395, 11.529], [4.597, 10.316, 5.529], [0.81, 0.624, 7.961], [6.348, 6.304, 8.834], [3.38, 9.199, 11.904], [5.766, 5.525, 11.735], [2.168, 0.381, 8.85], [7.698, 5.417, 8.829], [5.649, 7.762, 14.305], [9.726, 4.394, 10.017], [1.758, 4.925, 16.392], [7.198, 8.806, 20.135], [7.239, 8.282, 16.5], [1.982, 0.731, 23.48], [2.033, 10.235, 19.804], [2.06, 1.193, 18.262], [3.731, 7.13, 23.912], [3.731, 9.937, 23.852], [7.23, 9.939, 23.86], [7.233, 1.88, 23.91], [3.732, 4.687, 23.857], [7.198, 3.656, 20.275], [1.952, 8.855, 18.278], [9.737, 0.753, 14.661], [8.972, 4.734, 21.904], [5.424, 8.977, 18.204], [8.98, 7.455, 22.096], [8.981, 0.733, 23.482], [5.48, 9.982, 21.899], [0.24, 0.868, 20.032], [5.137, 3.835, 18.278], [5.627, 10.359, 19.752], [0.287, 8.79, 20.214], [1.982, 5.982, 23.484], [3.65, 5.028, 15.852], [3.68, 6.126, 19.964], [8.971, 9.983, 21.898], [0.811, 3.19, 16.045], [7.23, 4.69, 23.866], [5.481, 4.734, 21.903], [5.483, 0.732, 23.484], [3.87, 7.817, 16.367], [5.528, 5.028, 19.818], [3.703, 8.84, 20.188], [3.731, 1.878, 23.91], [0.232, 3.318, 22.384], [0.315, 2.23, 18.454], [1.964, 5.016, 19.82], [1.979, 4.729, 21.902], [7.349, 0.803, 19.78], [3.734, 8.568, 22.381], [1.982, 2.203, 22.093], [5.482, 7.455, 22.099], [1.979, 9.978, 21.897], [3.708, 7.621, 18.464], [0.367, 7.613, 18.501], [0.229, 9.937, 23.85], [0.232, 7.13, 23.91], [3.824, 0.898, 20.095], [9.1, 8.606, 18.238], [0.232, 8.567, 22.38], [5.787, 2.739, 15.796], [7.232, 3.323, 22.387], [9.013, 10.244, 19.714], [7.233, 7.131, 23.913], [3.732, 3.319, 22.384], [0.221, 3.518, 20.202], [8.849, 4.712, 19.853], [0.233, 1.878, 23.909], [8.98, 5.984, 23.487], [5.484, 2.205, 22.098], [7.725, 5.638, 17.248], [7.127, 7.605, 18.389], [5.483, 5.983, 23.488], [8.982, 2.207, 22.096], [0.23, 4.688, 23.855], [7.41, 6.133, 19.839], [3.712, 2.371, 18.713], [3.66, 3.615, 20.317], [1.982, 7.452, 22.095], [0.081, 6.066, 19.731], [7.231, 8.572, 22.384], [6.89, 0.286, 16.136], [6.583, 1.273, 11.869], [1.032, 10.108, 13.676], [8.88, 4.133, 15.338], [2.886, 8.58, 13.341], [9.617, 3.453, 12.632], [5.745, 4.721, 16.434], [2.06, 3.734, 18.246], [10.158, 2.657, 14.398], [5.435, 6.42, 18.197], [8.796, 7.86, 10.366], [10.243, 7.051, 14.319], [1.317, 1.836, 13.42], [8.861, 9.92, 16.207], [6.423, 4.016, 11.752], [2.023, 6.309, 18.029], [2.385, 2.206, 11.689], [5.415, 9.02, 15.963], [9.505, 0.79, 17.856], [3.565, 6.678, 14.242], [1.431, 5.913, 14.602], [10.267, 6.053, 16.66]]}, "structure_after_r2SCAN": {"cell_angstrom": [10.5, 10.5, 29.0], "elements": "O Si O O O O O O O O O O O Si Si Si O O Si Si O O O O Si Si O Si Si O Si O Si O O O O Si O Si Si O O O Si O O O O O Si O O O O O O O Si O Si O Si O O Si Si Si Si O O O Hf O O Hf Hf O O O O O O O O O O O O Hf O O O Hf O Hf O O O O O O Hf O Hf O O Hf Hf Hf O O Hf O O O Hf Hf O O O O Hf O Hf Hf O Hf O Hf O Hf O O Hf Hf O O O Hf O O O Hf O O Y O O O Y O Zr O O Zr O Y O O Zr Zr O Y O O", "tags": "0110011100010000110011011111000110010011100000101001011000011110001100111112112222211121222111121121222111221121222211221121212211222112221112121111111111111111111111", "positions_angstrom": [[9.02, 7.674, 5.969], [7.029, 7.695, 13.306], [4.598, 5.486, 12.659], [6.569, 7.898, 8.579], [5.704, 0.952, 7.62], [1.639, 9.475, 9.52], [8.297, 7.316, 14.227], [4.327, 2.527, 11.938], [7.184, 9.766, 6.031], [5.627, 4.313, 5.403], [6.888, 3.154, 7.287], [1.42, 3.98, 11.473], [9.786, 10.264, 5.928], [10.114, 6.482, 6.307], [3.222, 9.884, 6.249], [6.782, 3.162, 5.659], [5.123, 1.116, 17.639], [10.414, 8.361, 12.535], [4.653, 4.762, 6.668], [9.652, 3.538, 5.943], [5.536, 5.942, 10.181], [9.989, 5.955, 12.071], [3.261, 10.345, 7.801], [5.745, 2.543, 9.686], [8.975, 4.803, 16.484], [2.063, 7.922, 9.607], [2.513, 1.624, 9.76], [10.077, 7.407, 11.238], [9.175, 4.836, 8.565], [6.327, 1.685, 5.169], [5.993, 0.391, 6.097], [7.167, 9.856, 10.204], [5.509, 1.195, 16.002], [0.166, 2.249, 5.802], [3.303, 5.57, 6.244], [0.206, 8.604, 15.25], [5.41, 5.811, 7.634], [2.508, 6.942, 6.661], [2.455, 0.023, 11.873], [5.814, 2.568, 11.312], [7.839, 8.703, 9.299], [2.224, 7.022, 8.254], [3.272, 8.268, 6.169], [9.987, 6.098, 7.899], [8.67, 9.215, 6.459], [1.891, 0.118, 5.628], [7.272, 9.235, 12.769], [4.352, 3.371, 7.505], [4.957, 9.695, 11.755], [10.084, 5.055, 5.497], [0.534, 0.724, 6.331], [9.354, 3.787, 17.745], [1.067, 7.062, 5.95], [0.848, 7.152, 10.324], [6.97, 6.562, 12.173], [8.748, 9.251, 8.081], [8.274, 3.358, 5.088], [9.363, 3.619, 7.527], [5.638, 2.512, 8.094], [4.357, 0.232, 15.332], [6.501, 10.154, 11.646], [3.292, 8.05, 10.685], [10.356, 4.394, 11.485], [4.597, 10.316, 5.529], [0.81, 0.624, 7.961], [6.348, 6.304, 8.834], [3.42, 9.208, 11.852], [5.859, 5.461, 11.694], [2.168, 0.381, 8.85], [7.698, 5.417, 8.829], [5.613, 7.697, 14.117], [9.775, 4.391, 9.982], [1.705, 4.818, 16.165], [7.114, 8.722, 19.865], [7.108, 8.232, 16.282], [1.91, 0.637, 23.188], [1.956, 10.154, 19.515], [1.979, 1.109, 17.979], [3.659, 7.036, 23.62], [3.659, 9.842, 23.561], [7.158, 9.844, 23.569], [7.161, 1.786, 23.619], [3.66, 4.593, 23.566], [7.125, 3.565, 19.978], [1.886, 8.776, 18.001], [9.683, 0.622, 14.428], [8.9, 4.64, 21.612], [5.311, 8.892, 17.954], [8.908, 7.361, 21.805], [8.909, 0.639, 23.191], [5.408, 9.888, 21.607], [0.161, 0.786, 19.754], [5.065, 3.745, 17.974], [5.546, 10.276, 19.477], [0.217, 8.704, 19.916], [1.91, 5.887, 23.193], [3.583, 4.925, 15.632], [3.591, 6.028, 19.687], [8.898, 9.888, 21.607], [0.712, 3.084, 15.866], [7.157, 4.595, 23.574], [5.408, 4.639, 21.612], [5.411, 0.638, 23.192], [3.783, 7.721, 16.122], [5.444, 4.92, 19.525], [3.62, 8.751, 19.921], [3.659, 1.784, 23.619], [0.16, 3.224, 22.093], [0.233, 2.14, 18.165], [1.869, 4.929, 19.543], [1.907, 4.635, 21.61], [7.273, 0.702, 19.475], [3.661, 8.473, 22.09], [1.91, 2.109, 21.801], [5.41, 7.36, 21.807], [1.907, 9.884, 21.606], [3.628, 7.522, 18.208], [0.288, 7.549, 18.179], [0.157, 9.843, 23.558], [0.16, 7.036, 23.619], [3.752, 0.812, 19.802], [9.008, 8.513, 17.964], [0.16, 8.472, 22.089], [5.661, 2.669, 15.46], [7.16, 3.229, 22.096], [8.944, 10.156, 19.424], [7.161, 7.037, 23.621], [3.66, 3.224, 22.092], [0.162, 3.44, 19.92], [8.756, 4.654, 19.57], [0.161, 1.784, 23.618], [8.908, 5.89, 23.196], [5.412, 2.111, 21.807], [7.657, 5.565, 17.028], [7.033, 7.526, 18.14], [5.411, 5.888, 23.197], [8.91, 2.112, 21.805], [0.158, 4.594, 23.564], [7.318, 6.053, 19.594], [3.642, 2.281, 18.423], [3.603, 3.518, 20.028], [1.91, 7.358, 21.803], [-0.009, 5.992, 19.41], [7.159, 8.478, 22.093], [6.788, 0.222, 15.816], [6.628, 1.257, 11.866], [1.086, 10.075, 13.629], [8.752, 4.022, 15.116], [2.904, 8.559, 13.266], [9.601, 3.391, 12.485], [5.691, 4.635, 16.124], [2.003, 3.648, 17.982], [10.066, 2.544, 14.224], [5.358, 6.328, 17.935], [8.798, 7.84, 10.337], [10.248, 7.005, 14.226], [1.3, 1.8, 13.348], [8.752, 9.803, 15.927], [6.53, 3.967, 11.706], [1.941, 6.222, 17.749], [2.428, 2.22, 11.67], [5.294, 8.972, 15.73], [9.431, 0.689, 17.572], [3.508, 6.596, 14.05], [1.396, 5.817, 14.393], [10.18, 5.955, 16.39]]}, "run_times": ["melt and quench of 2 cells with the learned potential PET-MAD, 64 runs (166 atoms): 2,063 to 6,118 s each on 4 vCPUs (AMD EPYC, Intel Xeon).", "r²SCAN relaxation, 128 runs (166 atoms): 125 to 1,102 s each on 16 vCPUs (AMD EPYC, Intel Xeon).", "HSE06 single point, 4 runs (166 atoms): 423 to 1,475 s each on 16 vCPUs (AMD EPYC, Intel Xeon)."]}